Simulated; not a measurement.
{"material": "amorphous Ge₀.₇Y₀.₃O₁.₈₅ on GaN", "family": "amorphous insulators on GaN and silicon carbide", "design": {"channel": "GaN", "host": "Ge", "guest": "Y", "share": 0.3, "nitrogen": 0}, "what": "one periodic stack of amorphous Ge₀.₇Y₀.₃O₁.₈₅ and GaN(0001), with two interfaces", "formula": "Ga120Y12Ge28H18N120O83", "method": "Quenched from the melt with the learned potential PET-MAD, and partly relaxed in r²SCAN with the channel's inner planes held. The barriers use this stack's line-up, HSE06 edges for the channel, and dielectric-dependent PBE0 edges for the vibrating glass. The channel is two mirrored halves, whose backs are capped with hydrogen and face each other across a gap.", "check_against_measurements": {"summary": "Barriers for holes were compared with 18 photoemission values from three groups, mostly of simple oxides on GaN. A change of insulator within one group's values was 0.63 eV off, against 1.03 eV for predicting no change, but among the metal oxides alone it was hardly better than predicting no change. Barriers for electrons failed the same check (1.6 eV off, no better than no change), and oxynitrides, the interface's own dipole and the other properties are unchecked.", "properties": {"barrier for holes": {"bar": "missed, with an error in a change of 0.63 eV, where 0.5 was allowed and predicting no change gives 1.03", "least_change_taken_as_resolved": "0.65 eV"}}, "failed": {"barrier for electrons": "an error in a change of 1.63 eV, against a bar of 0.50 and 1.60 for predicting no change"}}, "known_limit": "Against 12 measured cases on GaN and SiC, ten of this method's conduction edges were within about 0.8 eV, as often high as low. MgO's was about 3 eV too low, and that of an oxide of Al and Ti 1.5 eV too high. So a change in the barrier for electrons between insulators was no better than predicting none.", "caveats": ["By our own rule, a cell is partly crystallised if its cations' strongest Bragg peak is over half a perfect crystal's. Glassy ones have 0.15 to 0.4 of it, and some lie between.", "The hybrid's gaps of these glasses can miss those of real films by about 2 eV either way. Silica's is 9.9 eV against a measured 8.9 (Afanas'ev and Stesmans, 2000), and MgO's barriers on GaN are 2.3 eV for holes and 0.1 for electrons, against a measured 1.2 and 2.8 (Supardan and colleagues, 2019)."], "quench_ps": 13.8, "partly_crystallised": false, "strongest_bragg_peak_of_the_cations": 0.238, "barriers_ev": {"electrons": 1.087, "holes": 1.827}, "r2scan_gap_at_one_k_point_ev": 2.38, "largest_force_left_ev_angstrom": 0.064, "structure_from_learned_potential": {"lattice_angstrom": [[9.567, 5.524, 0.0], [-9.567, 5.524, 0.0], [0.0, 0.0, 47.985]], "sites_fractional": [["Ga", 0.9982, 0.4911, 0.585], ["Ga", 0.1669, 0.8372, 0.5854], ["Ga", 0.0082, 0.9864, 0.584], ["Ga", 0.1693, 0.3288, 0.5831], ["Ga", 0.3363, 0.6629, 0.585], ["Ga", 0.3366, 0.1599, 0.5836], ["Ga", 0.4972, 0.4912, 0.5828], ["Ga", 0.6702, 0.8261, 0.5869], ["Ga", 0.5093, 0.9979, 0.5838], ["Ga", 0.6702, 0.3301, 0.5847], ["Ga", 0.828, 0.6579, 0.5864], ["Ga", 0.8398, 0.1642, 0.5826], ["N", 0.167, 0.6653, 0.5739], ["N", 0.3382, 0.9938, 0.5711], ["N", 0.1679, 0.1595, 0.5716], ["N", 0.3333, 0.4973, 0.5707], ["N", 0.5045, 0.8271, 0.5713], ["N", 0.5022, 0.3274, 0.57], ["N", 0.6642, 0.6598, 0.5717], ["N", 0.839, 0.9923, 0.5725], ["N", 0.6725, 0.1655, 0.5709], ["N", 0.835, 0.4969, 0.5718], ["N", 0.9929, 0.8177, 0.5695], ["N", 0.0046, 0.3308, 0.5697], ["Ga", 0.1665, 0.6668, 0.5317], ["Ga", 0.334, 0.9988, 0.5306], ["Ga", 0.1667, 0.1657, 0.5305], ["Ga", 0.3335, 0.5004, 0.5303], ["Ga", 0.5011, 0.8322, 0.5309], ["Ga", 0.5005, 0.3325, 0.5302], ["Ga", 0.6669, 0.6663, 0.531], ["Ga", 0.8338, 0.998, 0.5311], ["Ga", 0.6673, 0.1671, 0.5304], ["Ga", 0.8334, 0.5001, 0.5311], ["Ga", 0.9986, 0.8307, 0.5299], ["Ga", 0.0006, 0.3336, 0.5299], ["N", 0.0, 0.5, 0.5173], ["N", 0.1667, 0.8333, 0.5173], ["N", 0.0, 0.0, 0.5173], ["N", 0.1667, 0.3333, 0.5173], ["N", 0.3333, 0.6667, 0.5173], ["N", 0.3333, 0.1667, 0.5173], ["N", 0.5, 0.5, 0.5173], ["N", 0.6667, 0.8333, 0.5173], ["N", 0.5, 0.0, 0.5173], ["N", 0.6667, 0.3333, 0.5173], ["N", 0.8333, 0.6667, 0.5173], ["N", 0.8333, 0.1667, 0.5173], ["Ga", 0.0, 0.5, 0.4765], ["Ga", 0.1667, 0.8333, 0.4765], ["Ga", 0.0, 0.0, 0.4765], ["Ga", 0.1667, 0.3333, 0.4765], ["Ga", 0.3333, 0.6667, 0.4765], ["Ga", 0.3333, 0.1667, 0.4765], ["Ga", 0.5, 0.5, 0.4765], ["Ga", 0.6667, 0.8333, 0.4765], ["Ga", 0.5, 0.0, 0.4765], ["Ga", 0.6667, 0.3333, 0.4765], ["Ga", 0.8333, 0.6667, 0.4765], ["Ga", 0.8333, 0.1667, 0.4765], ["N", 0.1667, 0.6667, 0.4631], ["N", 0.3333, 1.0, 0.4631], ["N", 0.1667, 0.1667, 0.4631], ["N", 0.3333, 0.5, 0.4631], ["N", 0.5, 0.8333, 0.4631], ["N", 0.5, 0.3333, 0.4631], ["N", 0.6667, 0.6667, 0.4631], ["N", 0.8333, 1.0, 0.4631], ["N", 0.6667, 0.1667, 0.4631], ["N", 0.8333, 0.5, 0.4631], ["N", 0.0, 0.8333, 0.4631], ["N", 1.0, 0.3333, 0.4631], ["Ga", 0.1667, 0.6667, 0.4223], ["Ga", 0.3333, 1.0, 0.4223], ["Ga", 0.1667, 0.1667, 0.4223], ["Ga", 0.3333, 0.5, 0.4223], ["Ga", 0.5, 0.8333, 0.4223], ["Ga", 0.5, 0.3333, 0.4223], ["Ga", 0.6667, 0.6667, 0.4223], ["Ga", 0.8333, 1.0, 0.4223], ["Ga", 0.6667, 0.1667, 0.4223], ["Ga", 0.8333, 0.5, 0.4223], ["Ga", 0.0, 0.8333, 0.4223], ["Ga", 1.0, 0.3333, 0.4223], ["N", 0.0, 0.5, 0.409], ["N", 0.1667, 0.8333, 0.409], ["N", 0.0, 0.0, 0.409], ["N", 0.1667, 0.3333, 0.409], ["N", 0.3333, 0.6667, 0.409], ["N", 0.3333, 0.1667, 0.409], ["N", 0.5, 0.5, 0.409], ["N", 0.6667, 0.8333, 0.409], ["N", 0.5, 0.0, 0.409], ["N", 0.6667, 0.3333, 0.409], ["N", 0.8333, 0.6667, 0.409], ["N", 0.8333, 0.1667, 0.409], ["Ga", 0.0, 0.5, 0.3682], ["Ga", 0.1667, 0.8333, 0.3682], ["Ga", 0.0, 0.0, 0.3682], ["Ga", 0.1667, 0.3333, 0.3682], ["Ga", 0.3333, 0.6667, 0.3682], ["Ga", 0.3333, 0.1667, 0.3682], ["Ga", 0.5, 0.5, 0.3682], ["Ga", 0.6667, 0.8333, 0.3682], ["Ga", 0.5, 0.0, 0.3682], ["Ga", 0.6667, 0.3333, 0.3682], ["Ga", 0.8333, 0.6667, 0.3682], ["Ga", 0.8333, 0.1667, 0.3682], ["N", 0.1667, 0.6667, 0.3549], ["N", 0.3333, 1.0, 0.3549], ["N", 0.1667, 0.1667, 0.3549], ["N", 0.3333, 0.5, 0.3549], ["N", 0.5, 0.8333, 0.3549], ["N", 0.5, 0.3333, 0.3549], ["N", 0.6667, 0.6667, 0.3549], ["N", 0.8333, 1.0, 0.3549], ["N", 0.6667, 0.1667, 0.3549], ["N", 0.8333, 0.5, 0.3549], ["N", 0.0, 0.8333, 0.3549], ["N", 1.0, 0.3333, 0.3549], ["H", 0.3333, 1.0, 0.3336], ["H", 0.1667, 0.1667, 0.3336], ["H", 0.3333, 0.5, 0.3336], ["H", 0.5, 0.8333, 0.3336], ["H", 0.6667, 0.6667, 0.3336], ["H", 0.6667, 0.1667, 0.3336], ["H", 0.8333, 0.5, 0.3336], ["H", 0.0, 0.8333, 0.3336], ["H", 1.0, 0.3333, 0.3336], ["Ga", 0.0076, 0.5044, 0.0017], ["Ga", 0.1692, 0.8339, 0.9985], ["Ga", 0.0026, 0.0004, 0.9986], ["Ga", 0.1651, 0.3297, 0.9971], ["Ga", 0.3382, 0.6701, 0.0009], ["Ga", 0.333, 0.1675, 0.0017], ["Ga", 0.4988, 0.5019, 0.0006], ["Ga", 0.6713, 0.8328, 0.0001], ["Ga", 0.5024, 0.005, 0.9991], ["Ga", 0.6684, 0.3383, 0.0042], ["Ga", 0.8388, 0.6663, 0.0015], ["Ga", 0.8347, 0.1714, 0.9981], ["N", 0.1717, 0.6716, 0.0146], ["N", 0.335, 0.0001, 0.0132], ["N", 0.1663, 0.1676, 0.0129], ["N", 0.3282, 0.4968, 0.0129], ["N", 0.5072, 0.8398, 0.0129], ["N", 0.4983, 0.3362, 0.0149], ["N", 0.6701, 0.6668, 0.0136], ["N", 0.8361, 0.003, 0.012], ["N", 0.6687, 0.1692, 0.0136], ["N", 0.8389, 0.4999, 0.0151], ["N", 0.0041, 0.8362, 0.0129], ["N", 0.0024, 0.3327, 0.0126], ["Ga", 0.1676, 0.668, 0.0544], ["Ga", 0.3336, 0.9992, 0.0538], ["Ga", 0.1661, 0.167, 0.0537], ["Ga", 0.3315, 0.4986, 0.0536], ["Ga", 0.5011, 0.8346, 0.0537], ["Ga", 0.4991, 0.3337, 0.0549], ["Ga", 0.667, 0.6666, 0.0542], ["Ga", 0.8339, 0.0007, 0.0532], ["Ga", 0.6674, 0.1662, 0.0541], ["Ga", 0.8348, 0.5004, 0.0551], ["Ga", 0.0016, 0.8345, 0.0536], ["Ga", 0.0007, 0.3328, 0.0534], ["N", 0.0, 0.5, 0.0675], ["N", 0.1667, 0.8333, 0.0675], ["N", 0.0, 0.0, 0.0675], ["N", 0.1667, 0.3333, 0.0675], ["N", 0.3333, 0.6667, 0.0675], ["N", 0.3333, 0.1667, 0.0675], ["N", 0.5, 0.5, 0.0675], ["N", 0.6667, 0.8333, 0.0675], ["N", 0.5, 0.0, 0.0675], ["N", 0.6667, 0.3333, 0.0675], ["N", 0.8333, 0.6667, 0.0675], ["N", 0.8333, 0.1667, 0.0675], ["Ga", 0.0, 0.5, 0.1082], ["Ga", 0.1667, 0.8333, 0.1082], ["Ga", 0.0, 0.0, 0.1082], ["Ga", 0.1667, 0.3333, 0.1082], ["Ga", 0.3333, 0.6667, 0.1082], ["Ga", 0.3333, 0.1667, 0.1082], ["Ga", 0.5, 0.5, 0.1082], ["Ga", 0.6667, 0.8333, 0.1082], ["Ga", 0.5, 0.0, 0.1082], ["Ga", 0.6667, 0.3333, 0.1082], ["Ga", 0.8333, 0.6667, 0.1082], ["Ga", 0.8333, 0.1667, 0.1082], ["N", 0.1667, 0.6667, 0.1216], ["N", 0.3333, 1.0, 0.1216], ["N", 0.1667, 0.1667, 0.1216], ["N", 0.3333, 0.5, 0.1216], ["N", 0.5, 0.8333, 0.1216], ["N", 0.5, 0.3333, 0.1216], ["N", 0.6667, 0.6667, 0.1216], ["N", 0.8333, 1.0, 0.1216], ["N", 0.6667, 0.1667, 0.1216], ["N", 0.8333, 0.5, 0.1216], ["N", 0.0, 0.8333, 0.1216], ["N", 1.0, 0.3333, 0.1216], ["Ga", 0.1667, 0.6667, 0.1624], ["Ga", 0.3333, 1.0, 0.1624], ["Ga", 0.1667, 0.1667, 0.1624], ["Ga", 0.3333, 0.5, 0.1624], ["Ga", 0.5, 0.8333, 0.1624], ["Ga", 0.5, 0.3333, 0.1624], ["Ga", 0.6667, 0.6667, 0.1624], ["Ga", 0.8333, 1.0, 0.1624], ["Ga", 0.6667, 0.1667, 0.1624], ["Ga", 0.8333, 0.5, 0.1624], ["Ga", 0.0, 0.8333, 0.1624], ["Ga", 1.0, 0.3333, 0.1624], ["N", 0.0, 0.5, 0.1757], ["N", 0.1667, 0.8333, 0.1757], ["N", 0.0, 0.0, 0.1757], ["N", 0.1667, 0.3333, 0.1757], ["N", 0.3333, 0.6667, 0.1757], ["N", 0.3333, 0.1667, 0.1757], ["N", 0.5, 0.5, 0.1757], ["N", 0.6667, 0.8333, 0.1757], ["N", 0.5, 0.0, 0.1757], ["N", 0.6667, 0.3333, 0.1757], ["N", 0.8333, 0.6667, 0.1757], ["N", 0.8333, 0.1667, 0.1757], ["Ga", 0.0, 0.5, 0.2165], ["Ga", 0.1667, 0.8333, 0.2165], ["Ga", 0.0, 0.0, 0.2165], ["Ga", 0.1667, 0.3333, 0.2165], ["Ga", 0.3333, 0.6667, 0.2165], ["Ga", 0.3333, 0.1667, 0.2165], ["Ga", 0.5, 0.5, 0.2165], ["Ga", 0.6667, 0.8333, 0.2165], ["Ga", 0.5, 0.0, 0.2165], ["Ga", 0.6667, 0.3333, 0.2165], ["Ga", 0.8333, 0.6667, 0.2165], ["Ga", 0.8333, 0.1667, 0.2165], ["N", 0.1667, 0.6667, 0.2298], ["N", 0.3333, 1.0, 0.2298], ["N", 0.1667, 0.1667, 0.2298], ["N", 0.3333, 0.5, 0.2298], ["N", 0.5, 0.8333, 0.2298], ["N", 0.5, 0.3333, 0.2298], ["N", 0.6667, 0.6667, 0.2298], ["N", 0.8333, 1.0, 0.2298], ["N", 0.6667, 0.1667, 0.2298], ["N", 0.8333, 0.5, 0.2298], ["N", 0.0, 0.8333, 0.2298], ["N", 1.0, 0.3333, 0.2298], ["H", 0.3333, 1.0, 0.2511], ["H", 0.1667, 0.1667, 0.2511], ["H", 0.3333, 0.5, 0.2511], ["H", 0.5, 0.8333, 0.2511], ["H", 0.6667, 0.6667, 0.2511], ["H", 0.6667, 0.1667, 0.2511], ["H", 0.8333, 0.5, 0.2511], ["H", 0.0, 0.8333, 0.2511], ["H", 1.0, 0.3333, 0.2511], ["O", 0.1003, 0.9275, 0.6147], ["Y", 0.3391, 0.4929, 0.6538], ["O", 0.9121, 0.5034, 0.7682], ["O", 0.6509, 0.6847, 0.8027], ["O", 0.4375, 0.3982, 0.8055], ["O", 0.4424, 0.9613, 0.7691], ["O", 0.1373, 0.2925, 0.957], ["O", 0.7519, 0.5499, 0.6765], ["O", 0.2335, 0.0197, 0.6722], ["O", 0.6564, 0.3343, 0.623], ["O", 0.9592, 0.1716, 0.7644], ["O", 0.1129, 0.4519, 0.796], ["O", 0.9091, 0.8655, 0.7753], ["Ge", 0.1992, 0.6803, 0.949], ["O", 0.756, 0.4052, 0.8185], ["Y", 0.1113, 0.0874, 0.7588], ["O", 0.3649, 0.0999, 0.8093], ["Y", 0.4223, 0.7862, 0.7364], ["Ge", 0.7483, 0.8434, 0.7852], ["O", 0.2873, 0.8623, 0.6279], ["O", 0.3403, 0.1695, 0.9633], ["O", 0.1814, 0.8193, 0.9604], ["O", 0.5886, 0.0979, 0.8417], ["O", 0.8691, 0.1697, 0.6203], ["Ge", 0.0143, 0.3134, 0.6383], ["Ge", 0.574, 0.991, 0.8702], ["Ge", 0.0559, 0.1925, 0.6933], ["O", 0.5282, 0.0553, 0.9603], ["O", 0.3673, 0.9235, 0.7139], ["O", 0.736, 0.988, 0.8762], ["O", 0.6686, 0.8955, 0.7565], ["Ge", 0.7455, 0.5089, 0.9436], ["Ge", 0.7719, 0.0849, 0.7657], ["O", 0.7874, 0.003, 0.8017], ["O", 0.9679, 0.2537, 0.7136], ["Ge", 0.9118, 0.8431, 0.7032], ["O", 0.9229, 0.4527, 0.7115], ["O", 0.2056, 0.6596, 0.7558], ["Y", 0.9333, 0.5195, 0.6631], ["O", 0.972, 0.4447, 0.6222], ["Ge", 0.5835, 0.662, 0.941], ["O", 0.2391, 0.3128, 0.6907], ["Ge", 0.4967, 0.3136, 0.6332], ["O", 0.0553, 0.5201, 0.9643], ["Ge", 0.7183, 0.6937, 0.6487], ["O", 0.5578, 0.6194, 0.6655], ["O", 0.8322, 0.1805, 0.9599], ["Y", 0.7075, 0.006, 0.9336], ["Ge", 0.199, 0.2428, 0.88], ["O", 0.0134, 0.9961, 0.9603], ["Ge", 0.321, 0.2294, 0.8187], ["O", 0.4867, 0.5233, 0.9633], ["Ge", 0.8028, 0.2722, 0.706], ["O", 0.2477, 0.774, 0.8101], ["O", 0.5045, 0.4298, 0.7212], ["Ge", 0.4303, 0.842, 0.6392], ["O", 0.8406, 0.8453, 0.6707], ["O", 0.6056, 0.32, 0.7675], ["O", 0.5292, 0.7294, 0.9146], ["O", 0.9429, 0.1172, 0.9154], ["Ge", 0.2353, 0.6298, 0.7913], ["O", 0.8181, 0.4271, 0.9238], ["O", 0.0582, 0.7361, 0.6615], ["O", 0.4686, 0.3259, 0.6685], ["Y", 0.9695, 0.7174, 0.7555], ["Ge", 0.4935, 0.1901, 0.9499], ["O", 0.705, 0.8249, 0.6253], ["Ge", 0.7256, 0.2735, 0.8418], ["O", 0.3693, 0.6723, 0.6243], ["O", 0.3524, 0.6973, 0.9633], ["O", 0.6789, 0.8247, 0.9608], ["O", 0.16, 0.9108, 0.7719], ["O", 0.4682, 0.451, 0.6205], ["Ge", 0.693, 0.2813, 0.9023], ["O", 0.4002, 0.6401, 0.7866], ["O", 0.1977, 0.1453, 0.9095], ["Y", 0.3564, 0.6298, 0.8853], ["O", 0.5648, 0.9831, 0.62], ["Ge", 0.7604, 0.37, 0.7831], ["O", 0.0673, 0.8307, 0.7143], ["O", 0.0989, 0.437, 0.6655], ["O", 0.6908, 0.3495, 0.8701], ["O", 0.8091, 0.6442, 0.6251], ["Y", 0.7407, 0.0135, 0.6528], ["Ge", 0.2399, 0.9672, 0.7065], ["Y", 0.5019, 0.1517, 0.7404], ["O", 0.2864, 0.1104, 0.729], ["O", 0.3465, 0.5763, 0.7167], ["O", 0.6385, 0.3539, 0.966], ["O", 0.9883, 0.1486, 0.6602], ["Ge", 0.305, 0.9366, 0.7913], ["O", 0.6763, 0.5907, 0.9233], ["Ge", 0.4717, 0.5712, 0.8123], ["O", 0.873, 0.2491, 0.8459], ["Y", 0.0642, 0.423, 0.7453], ["O", 0.0032, 0.0301, 0.7125], ["O", 0.5997, 0.0851, 0.9028], ["Y", 0.9924, 0.2267, 0.811], ["Y", 0.0206, 0.3757, 0.9298], ["O", 0.7843, 0.2221, 0.7887], ["O", 0.0364, 0.162, 0.8598], ["O", 0.4109, 0.5796, 0.8445], ["Ge", 0.6035, 0.4209, 0.6928], ["O", 0.1725, 0.3444, 0.6214], ["O", 0.8575, 0.2683, 0.8979], ["Ge", 0.3389, 0.4151, 0.7209], ["O", 0.6388, 0.2905, 0.7062], ["O", 0.516, 0.8705, 0.6704], ["Ge", 0.1632, 0.8936, 0.6456], ["O", 0.8606, 0.6398, 0.965], ["O", 0.8114, 0.7211, 0.7274], ["Ge", 0.8905, 0.1532, 0.8774], ["O", 0.1584, 0.1739, 0.8027], ["O", 0.2182, 0.327, 0.7471], ["O", 0.7859, 0.2211, 0.6714], ["O", 0.1809, 0.608, 0.9158], ["O", 0.3582, 0.1589, 0.6213], ["O", 0.3152, 0.2416, 0.8554], ["O", 0.4244, 0.8379, 0.8704], ["Ge", 0.0877, 0.1337, 0.9375], ["O", 0.2022, 0.3914, 0.8932], ["O", 0.7107, 0.1411, 0.7347], ["O", 0.5362, 0.2658, 0.9172]]}, "structure_after_r2scan": {"lattice_angstrom": [[9.567, 5.524, 0.0], [-9.567, 5.524, 0.0], [0.0, 0.0, 47.985]], "sites_fractional": [["Ga", 0.9943, 0.493, 0.5843], ["Ga", 0.1734, 0.8317, 0.5841], ["Ga", 0.0066, 0.9934, 0.5869], ["Ga", 0.1655, 0.3304, 0.5832], ["Ga", 0.3343, 0.6641, 0.5838], ["Ga", 0.3339, 0.1625, 0.5833], ["Ga", 0.4955, 0.4933, 0.5826], ["Ga", 0.6682, 0.8294, 0.5868], ["Ga", 0.5058, 0.0013, 0.5824], ["Ga", 0.6675, 0.3332, 0.5855], ["Ga", 0.8264, 0.6624, 0.5873], ["Ga", 0.8353, 0.1651, 0.5826], ["N", 0.1653, 0.6619, 0.5721], ["N", 0.3356, 0.9965, 0.5703], ["N", 0.1661, 0.1628, 0.5716], ["N", 0.3312, 0.4984, 0.5705], ["N", 0.503, 0.8301, 0.5711], ["N", 0.5007, 0.3297, 0.5701], ["N", 0.6634, 0.6631, 0.5718], ["N", 0.8379, 0.9951, 0.5727], ["N", 0.6697, 0.169, 0.5707], ["N", 0.8312, 0.5006, 0.5719], ["N", 0.0006, 0.8248, 0.5727], ["N", 0.0004, 0.3316, 0.5698], ["Ga", 0.1662, 0.6659, 0.5308], ["Ga", 0.3336, 0.9997, 0.53], ["Ga", 0.166, 0.1658, 0.5308], ["Ga", 0.333, 0.5, 0.5302], ["Ga", 0.5011, 0.8326, 0.5306], ["Ga", 0.5006, 0.3328, 0.5302], ["Ga", 0.6668, 0.6668, 0.5311], ["Ga", 0.8342, 0.9986, 0.5314], ["Ga", 0.6672, 0.168, 0.5303], ["Ga", 0.8325, 0.5006, 0.5312], ["Ga", 0.9994, 0.8316, 0.5314], ["Ga", 0.0002, 0.3335, 0.5299], ["N", 0.0, 0.5, 0.5173], ["N", 0.1667, 0.8333, 0.5173], ["N", 0.0, 0.0, 0.5173], ["N", 0.1667, 0.3333, 0.5173], ["N", 0.3333, 0.6667, 0.5173], ["N", 0.3333, 0.1667, 0.5173], ["N", 0.5, 0.5, 0.5173], ["N", 0.6667, 0.8333, 0.5173], ["N", 0.5, 0.0, 0.5173], ["N", 0.6667, 0.3333, 0.5173], ["N", 0.8333, 0.6667, 0.5173], ["N", 0.8333, 0.1667, 0.5173], ["Ga", 0.0, 0.5, 0.4765], ["Ga", 0.1667, 0.8333, 0.4765], ["Ga", 0.0, 0.0, 0.4765], ["Ga", 0.1667, 0.3333, 0.4765], ["Ga", 0.3333, 0.6667, 0.4765], ["Ga", 0.3333, 0.1667, 0.4765], ["Ga", 0.5, 0.5, 0.4765], ["Ga", 0.6667, 0.8333, 0.4765], ["Ga", 0.5, 0.0, 0.4765], ["Ga", 0.6667, 0.3333, 0.4765], ["Ga", 0.8333, 0.6667, 0.4765], ["Ga", 0.8333, 0.1667, 0.4765], ["N", 0.1667, 0.6667, 0.4631], ["N", 0.3333, 1.0, 0.4631], ["N", 0.1667, 0.1667, 0.4631], ["N", 0.3333, 0.5, 0.4631], ["N", 0.5, 0.8333, 0.4631], ["N", 0.5, 0.3333, 0.4631], ["N", 0.6667, 0.6667, 0.4631], ["N", 0.8333, 1.0, 0.4631], ["N", 0.6667, 0.1667, 0.4631], ["N", 0.8333, 0.5, 0.4631], ["N", 0.0, 0.8333, 0.4631], ["N", 1.0, 0.3333, 0.4631], ["Ga", 0.1667, 0.6667, 0.4223], ["Ga", 0.3333, 1.0, 0.4223], ["Ga", 0.1667, 0.1667, 0.4223], ["Ga", 0.3333, 0.5, 0.4223], ["Ga", 0.5, 0.8333, 0.4223], ["Ga", 0.5, 0.3333, 0.4223], ["Ga", 0.6667, 0.6667, 0.4223], ["Ga", 0.8333, 1.0, 0.4223], ["Ga", 0.6667, 0.1667, 0.4223], ["Ga", 0.8333, 0.5, 0.4223], ["Ga", 0.0, 0.8333, 0.4223], ["Ga", 1.0, 0.3333, 0.4223], ["N", 0.0, 0.5, 0.409], ["N", 0.1667, 0.8333, 0.409], ["N", 0.0, 0.0, 0.409], ["N", 0.1667, 0.3333, 0.409], ["N", 0.3333, 0.6667, 0.409], ["N", 0.3333, 0.1667, 0.409], ["N", 0.5, 0.5, 0.409], ["N", 0.6667, 0.8333, 0.409], ["N", 0.5, 0.0, 0.409], ["N", 0.6667, 0.3333, 0.409], ["N", 0.8333, 0.6667, 0.409], ["N", 0.8333, 0.1667, 0.409], ["Ga", 0.0, 0.5, 0.3682], ["Ga", 0.1667, 0.8333, 0.3682], ["Ga", 0.0, 0.0, 0.3682], ["Ga", 0.1667, 0.3333, 0.3682], ["Ga", 0.3333, 0.6667, 0.3682], ["Ga", 0.3333, 0.1667, 0.3682], ["Ga", 0.5, 0.5, 0.3682], ["Ga", 0.6667, 0.8333, 0.3682], ["Ga", 0.5, 0.0, 0.3682], ["Ga", 0.6667, 0.3333, 0.3682], ["Ga", 0.8333, 0.6667, 0.3682], ["Ga", 0.8333, 0.1667, 0.3682], ["N", 0.1667, 0.6667, 0.3549], ["N", 0.3333, 1.0, 0.3549], ["N", 0.1667, 0.1667, 0.3549], ["N", 0.3333, 0.5, 0.3549], ["N", 0.5, 0.8333, 0.3549], ["N", 0.5, 0.3333, 0.3549], ["N", 0.6667, 0.6667, 0.3549], ["N", 0.8333, 1.0, 0.3549], ["N", 0.6667, 0.1667, 0.3549], ["N", 0.8333, 0.5, 0.3549], ["N", 0.0, 0.8333, 0.3549], ["N", 1.0, 0.3333, 0.3549], ["H", 0.3333, 1.0, 0.3336], ["H", 0.1667, 0.1667, 0.3336], ["H", 0.3333, 0.5, 0.3336], ["H", 0.5, 0.8333, 0.3336], ["H", 0.6667, 0.6667, 0.3336], ["H", 0.6667, 0.1667, 0.3336], ["H", 0.8333, 0.5, 0.3336], ["H", 0.0, 0.8333, 0.3336], ["H", 1.0, 0.3333, 0.3336], ["Ga", 0.0044, 0.5053, 0.0022], ["Ga", 0.1671, 0.8361, 0.9992], ["Ga", 0.0001, 0.0016, 0.9985], ["Ga", 0.1619, 0.3305, 0.9972], ["Ga", 0.3346, 0.6707, 0.0008], ["Ga", 0.3304, 0.1691, 0.002], ["Ga", 0.4968, 0.5039, 0.0007], ["Ga", 0.6686, 0.8345, 0.9997], ["Ga", 0.5001, 0.0073, 0.9993], ["Ga", 0.6666, 0.3404, 0.0042], ["Ga", 0.8362, 0.6684, 0.0016], ["Ga", 0.8323, 0.1731, 0.9983], ["N", 0.1693, 0.6727, 0.0147], ["N", 0.3332, 0.0021, 0.0134], ["N", 0.1635, 0.1687, 0.013], ["N", 0.3261, 0.498, 0.0128], ["N", 0.5042, 0.8409, 0.0125], ["N", 0.4965, 0.338, 0.0149], ["N", 0.6677, 0.6691, 0.0136], ["N", 0.8337, 0.0042, 0.0119], ["N", 0.6665, 0.1712, 0.0137], ["N", 0.8366, 0.5021, 0.015], ["N", 0.0018, 0.8378, 0.0131], ["N", 0.0004, 0.3342, 0.0128], ["Ga", 0.1674, 0.6681, 0.0545], ["Ga", 0.3333, 0.9995, 0.054], ["Ga", 0.1656, 0.1673, 0.0537], ["Ga", 0.3311, 0.4988, 0.0536], ["Ga", 0.5009, 0.8348, 0.0536], ["Ga", 0.4989, 0.3341, 0.0549], ["Ga", 0.6667, 0.6671, 0.0542], ["Ga", 0.8336, 0.0008, 0.0531], ["Ga", 0.667, 0.1664, 0.0542], ["Ga", 0.8344, 0.5006, 0.0551], ["Ga", 0.0011, 0.8347, 0.0538], ["Ga", 0.0004, 0.3328, 0.0536], ["N", 0.0, 0.5, 0.0675], ["N", 0.1667, 0.8333, 0.0675], ["N", 0.0, 0.0, 0.0675], ["N", 0.1667, 0.3333, 0.0675], ["N", 0.3333, 0.6667, 0.0675], ["N", 0.3333, 0.1667, 0.0675], ["N", 0.5, 0.5, 0.0675], ["N", 0.6667, 0.8333, 0.0675], ["N", 0.5, 0.0, 0.0675], ["N", 0.6667, 0.3333, 0.0675], ["N", 0.8333, 0.6667, 0.0675], ["N", 0.8333, 0.1667, 0.0675], ["Ga", 0.0, 0.5, 0.1082], ["Ga", 0.1667, 0.8333, 0.1082], ["Ga", 0.0, 0.0, 0.1082], ["Ga", 0.1667, 0.3333, 0.1082], ["Ga", 0.3333, 0.6667, 0.1082], ["Ga", 0.3333, 0.1667, 0.1082], ["Ga", 0.5, 0.5, 0.1082], ["Ga", 0.6667, 0.8333, 0.1082], ["Ga", 0.5, 0.0, 0.1082], ["Ga", 0.6667, 0.3333, 0.1082], ["Ga", 0.8333, 0.6667, 0.1082], ["Ga", 0.8333, 0.1667, 0.1082], ["N", 0.1667, 0.6667, 0.1216], ["N", 0.3333, 1.0, 0.1216], ["N", 0.1667, 0.1667, 0.1216], ["N", 0.3333, 0.5, 0.1216], ["N", 0.5, 0.8333, 0.1216], ["N", 0.5, 0.3333, 0.1216], ["N", 0.6667, 0.6667, 0.1216], ["N", 0.8333, 1.0, 0.1216], ["N", 0.6667, 0.1667, 0.1216], ["N", 0.8333, 0.5, 0.1216], ["N", 0.0, 0.8333, 0.1216], ["N", 1.0, 0.3333, 0.1216], ["Ga", 0.1667, 0.6667, 0.1624], ["Ga", 0.3333, 1.0, 0.1624], ["Ga", 0.1667, 0.1667, 0.1624], ["Ga", 0.3333, 0.5, 0.1624], ["Ga", 0.5, 0.8333, 0.1624], ["Ga", 0.5, 0.3333, 0.1624], ["Ga", 0.6667, 0.6667, 0.1624], ["Ga", 0.8333, 1.0, 0.1624], ["Ga", 0.6667, 0.1667, 0.1624], ["Ga", 0.8333, 0.5, 0.1624], ["Ga", 0.0, 0.8333, 0.1624], ["Ga", 1.0, 0.3333, 0.1624], ["N", 0.0, 0.5, 0.1757], ["N", 0.1667, 0.8333, 0.1757], ["N", 0.0, 0.0, 0.1757], ["N", 0.1667, 0.3333, 0.1757], ["N", 0.3333, 0.6667, 0.1757], ["N", 0.3333, 0.1667, 0.1757], ["N", 0.5, 0.5, 0.1757], ["N", 0.6667, 0.8333, 0.1757], ["N", 0.5, 0.0, 0.1757], ["N", 0.6667, 0.3333, 0.1757], ["N", 0.8333, 0.6667, 0.1757], ["N", 0.8333, 0.1667, 0.1757], ["Ga", 0.0, 0.5, 0.2165], ["Ga", 0.1667, 0.8333, 0.2165], ["Ga", 0.0, 0.0, 0.2165], ["Ga", 0.1667, 0.3333, 0.2165], ["Ga", 0.3333, 0.6667, 0.2165], ["Ga", 0.3333, 0.1667, 0.2165], ["Ga", 0.5, 0.5, 0.2165], ["Ga", 0.6667, 0.8333, 0.2165], ["Ga", 0.5, 0.0, 0.2165], ["Ga", 0.6667, 0.3333, 0.2165], ["Ga", 0.8333, 0.6667, 0.2165], ["Ga", 0.8333, 0.1667, 0.2165], ["N", 0.1667, 0.6667, 0.2298], ["N", 0.3333, 1.0, 0.2298], ["N", 0.1667, 0.1667, 0.2298], ["N", 0.3333, 0.5, 0.2298], ["N", 0.5, 0.8333, 0.2298], ["N", 0.5, 0.3333, 0.2298], ["N", 0.6667, 0.6667, 0.2298], ["N", 0.8333, 1.0, 0.2298], ["N", 0.6667, 0.1667, 0.2298], ["N", 0.8333, 0.5, 0.2298], ["N", 0.0, 0.8333, 0.2298], ["N", 1.0, 0.3333, 0.2298], ["H", 0.3333, 1.0, 0.2511], ["H", 0.1667, 0.1667, 0.2511], ["H", 0.3333, 0.5, 0.2511], ["H", 0.5, 0.8333, 0.2511], ["H", 0.6667, 0.6667, 0.2511], ["H", 0.6667, 0.1667, 0.2511], ["H", 0.8333, 0.5, 0.2511], ["H", 0.0, 0.8333, 0.2511], ["H", 1.0, 0.3333, 0.2511], ["O", 0.0482, 0.972, 0.6235], ["Y", 0.3197, 0.4951, 0.6523], ["O", 0.8836, 0.5126, 0.7676], ["O", 0.6199, 0.6984, 0.8019], ["O", 0.4089, 0.4159, 0.8043], ["O", 0.4164, 0.975, 0.7716], ["O", 0.1261, 0.2938, 0.9571], ["O", 0.7281, 0.5615, 0.676], ["O", 0.2248, 0.0266, 0.6718], ["O", 0.6475, 0.3442, 0.6239], ["O", 0.9352, 0.1893, 0.7654], ["O", 0.0868, 0.469, 0.7971], ["O", 0.8829, 0.879, 0.7754], ["Ge", 0.1866, 0.682, 0.9496], ["O", 0.7337, 0.4158, 0.8195], ["Y", 0.0849, 0.0987, 0.7591], ["O", 0.3446, 0.1202, 0.8101], ["Y", 0.3932, 0.7984, 0.741], ["Ge", 0.7238, 0.8594, 0.7856], ["O", 0.2366, 0.8583, 0.6242], ["O", 0.3347, 0.1721, 0.9637], ["O", 0.1761, 0.8247, 0.961], ["O", 0.5667, 0.1033, 0.842], ["O", 0.8412, 0.1766, 0.6206], ["Ge", 0.994, 0.3182, 0.638], ["Ge", 0.5551, 0.9981, 0.8706], ["Ge", 0.03, 0.2069, 0.6936], ["O", 0.5233, 0.0596, 0.9603], ["O", 0.3484, 0.9367, 0.7163], ["O", 0.7157, 0.9913, 0.876], ["O", 0.6431, 0.9128, 0.7575], ["Ge", 0.735, 0.5156, 0.9433], ["Ge", 0.7486, 0.1021, 0.7671], ["O", 0.7656, 0.0178, 0.8025], ["O", 0.9448, 0.2683, 0.7145], ["Ge", 0.8929, 0.8571, 0.7037], ["O", 0.9013, 0.4669, 0.7097], ["O", 0.1699, 0.6824, 0.7584], ["Y", 0.9115, 0.5318, 0.6619], ["O", 0.9579, 0.4532, 0.6215], ["Ge", 0.5729, 0.6654, 0.9405], ["O", 0.2154, 0.327, 0.6913], ["Ge", 0.4832, 0.3153, 0.6337], ["O", 0.0413, 0.523, 0.9645], ["Ge", 0.702, 0.7019, 0.6491], ["O", 0.535, 0.625, 0.664], ["O", 0.8252, 0.1851, 0.9602], ["Y", 0.6937, 0.0137, 0.934], ["Ge", 0.1799, 0.2504, 0.8804], ["O", 0.0073, 0.9976, 0.9601], ["Ge", 0.2982, 0.2482, 0.8186], ["O", 0.4861, 0.5265, 0.9633], ["Ge", 0.7781, 0.2853, 0.7069], ["O", 0.2193, 0.7925, 0.8126], ["O", 0.4817, 0.4596, 0.7199], ["Ge", 0.3891, 0.8442, 0.6376], ["O", 0.8145, 0.8536, 0.6717], ["O", 0.5776, 0.3354, 0.7689], ["O", 0.5109, 0.7263, 0.9142], ["O", 0.9272, 0.1161, 0.9155], ["Ge", 0.2026, 0.6479, 0.7935], ["O", 0.8097, 0.4372, 0.9231], ["O", 0.0311, 0.7502, 0.6621], ["O", 0.4487, 0.3321, 0.6686], ["Y", 0.949, 0.7316, 0.7566], ["Ge", 0.4887, 0.1958, 0.9503], ["O", 0.6844, 0.8297, 0.6254], ["Ge", 0.7042, 0.2792, 0.8416], ["O", 0.3388, 0.6755, 0.6233], ["O", 0.3377, 0.6901, 0.9631], ["O", 0.6667, 0.8292, 0.9601], ["O", 0.136, 0.9289, 0.7737], ["O", 0.45, 0.4478, 0.6198], ["Ge", 0.6818, 0.2895, 0.9024], ["O", 0.3689, 0.6613, 0.7868], ["O", 0.1844, 0.1527, 0.9091], ["Y", 0.3349, 0.6362, 0.886], ["O", 0.5291, 0.9867, 0.6201], ["Ge", 0.734, 0.3829, 0.7838], ["O", 0.0496, 0.8491, 0.7152], ["O", 0.0755, 0.4422, 0.6652], ["O", 0.6765, 0.3567, 0.8705], ["O", 0.7951, 0.6515, 0.6256], ["Y", 0.706, 0.0171, 0.6527], ["Ge", 0.2235, 0.981, 0.7068], ["Y", 0.4787, 0.165, 0.742], ["O", 0.2665, 0.1246, 0.729], ["O", 0.2936, 0.5773, 0.7228], ["O", 0.6362, 0.3577, 0.966], ["O", 0.9614, 0.1589, 0.6607], ["Ge", 0.2795, 0.9541, 0.7934], ["O", 0.6677, 0.5974, 0.9223], ["Ge", 0.4413, 0.5875, 0.8115], ["O", 0.8507, 0.254, 0.8467], ["Y", 0.0508, 0.4454, 0.7448], ["O", 0.9808, 0.0444, 0.7125], ["O", 0.5837, 0.0921, 0.903], ["Y", 0.9717, 0.2428, 0.8115], ["Y", 0.0087, 0.3793, 0.9301], ["O", 0.753, 0.2326, 0.7905], ["O", 0.0186, 0.1698, 0.86], ["O", 0.3746, 0.5894, 0.8433], ["Ge", 0.5794, 0.4357, 0.6931], ["O", 0.1525, 0.3462, 0.6213], ["O", 0.8414, 0.2687, 0.8991], ["Ge", 0.3096, 0.4263, 0.7221], ["O", 0.6167, 0.3107, 0.7083], ["O", 0.4705, 0.8691, 0.669], ["Ge", 0.1267, 0.9079, 0.6452], ["O", 0.8488, 0.6475, 0.9646], ["O", 0.793, 0.7342, 0.7277], ["Ge", 0.8714, 0.1547, 0.8778], ["O", 0.1345, 0.1879, 0.8031], ["O", 0.1923, 0.3311, 0.7482], ["O", 0.7447, 0.2105, 0.6742], ["O", 0.1639, 0.6137, 0.916], ["O", 0.352, 0.1573, 0.621], ["O", 0.2997, 0.2623, 0.8553], ["O", 0.4059, 0.8448, 0.8714], ["Ge", 0.0731, 0.135, 0.9374], ["O", 0.1796, 0.3966, 0.8939], ["O", 0.6895, 0.1621, 0.7366], ["O", 0.5268, 0.2753, 0.918]]}, "definitions": "The barrier for holes is the channel's valence edge less the insulator's, and that for electrons is the insulator's conduction edge less the channel's. By our own rule, the glass's valence edge passes over one filled level for every 20 anions, which in oxides usually puts it 0.2 to 0.7 eV under the highest, and with nitrogen can put it further. Its conduction edge passes over up to as many empty levels that are spread over fewer than ten atoms.", "run_times": ["r²SCAN and HSE06 on the channel's crystal (4 atoms): 11 s on 16 vCPUs (Intel Xeon).", "melt, quench and vibrations of the glass with PET-MAD, 6 runs (114 atoms): 2,127 to 2,451 s each on 4 vCPUs (AMD EPYC).", "r²SCAN relaxation of the glass in the DFT code, 6 runs (114 atoms): 154 to 641 s each on 16 vCPUs (AMD EPYC).", "levels of the glass in the DFT code, once with HSE06 and twice with dielectric-dependent PBE0, 6 runs (114 atoms): 334 to 1,002 s each on 16 vCPUs (AMD EPYC, Intel Xeon).", "melt and quench of the insulator on the channel with PET-MAD, 10 runs (291 atoms): 1,271 to 1,868 s each on 16 vCPUs (AMD EPYC).", "r²SCAN relaxation of the stack in the DFT code, 10 runs (381 atoms): 328 to 844 s each on 16 vCPUs (AMD EPYC, Intel Xeon)."]}